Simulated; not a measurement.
{"formula": "Rb4Fe2O5", "space_group": "C2/c", "property": "altermagnetism and spin splitting", "method": {"name": "r²SCAN+U (U = 2.5 eV on Fe)", "program": "dft", "known_error": "Its classing of a given order agreed with a second analysis for all 137 antiferromagnets in our tests, so it is as sure as the calculated order and structure."}, "notes": ["These values belong to the calculated collinear order, which may well not be the real one, and another order would have others.", "The remaining notes are on the crystal's structure and ground state.", "In our tests on oxides, the gap in r²SCAN with a U missed measured ones by 0.5 eV on average, and was about as often too wide as too narrow.", "r²SCAN+U can choose the wrong magnetic order, or give one to a crystal that really has none."], "caution": "The crystal's structure or ground state is in some doubt; see the notes after the results.", "structure": {"cell": {"a": 7.122, "b": 17.53, "c": 7.255, "beta": 104.42}, "sites": [["Rb", "4e", 0, 0.0216, 0.25], ["Rb", "4e", 0, 0.4632, 0.25], ["Rb", "8f", 0.1466, 0.3211, 0.6133], ["Fe", "8f", 0.1494, 0.1549, 0.9032], ["O", "4c", 0.25, 0.25, 0], ["O", "8f", 0.1284, 0.1481, 0.6324], ["O", "8f", 0.2172, 0.4228, 0.9578]], "relaxed_in": "r²SCAN+U (U = 2.5 eV on Fe)", "starting_structure": "a calculated one from the Materials Project"}, "values": {"is_altermagnet": false, "largest_spin_moment_within_a_sphere_μB": 3.6, "best_other_order_less_best_altermagnet_meV_per_magnetic_atom": -82}, "ground_state": {"method": "r²SCAN+U", "program": "dft", "energy_above_hull_meV_per_atom": 0, "magnetic_order": "antiferromagnetic"}, "notes_on_the_results": {"notes": ["In the calculated order, spins are opposed in all of the Fe–Fe pairs at 2.67 Å and in all at 3.76 Å. The real crystal's pattern can be another.", "It isn't an altermagnet, since an inversion takes one spin's atoms to the other's, which makes the two spins' bands the same at every k-point. Of the orders that were searched, the best altermagnet lies 82 meV per Fe higher. That compares the best order of each sort on the structure and k-points of the search's rougher runs, and so leaves out what each gains by relaxing.", "The remaining notes are on the crystal's structure and ground state.", "Learned potentials relaxed some other structures of this formula and put them higher, and DFT didn't calculate them, so one may still be lower."]}}